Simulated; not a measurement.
{"formula": "PbSO4", "space_group": "Pnma", "property": "the electronic and static permittivities, Born charges and optical vibrations at Γ", "method": {"name": "the dielectric response, starting from the crystal as relaxed in RPBE", "program": "our DFT code", "run_in": "RPBE", "as_run": ["Our DFT code calculated the response to a field and the vibrations at Γ by perturbation theory in RPBE, for the relaxed crystal."], "by_quantity": ["birefringence: RPBE, of the electrons alone, at long wavelengths; in size", "refractive index: RPBE, of the electrons alone, at long wavelengths"], "in_general": "Perturbation theory gives the electronic permittivity and, except in most magnets, the Born charges. Where it can't take the ground state's functional, another stands in. Harmonic vibrations give the ions' part. Against measurements, r²SCAN's electronic permittivity was typically 5% off (HSE06's 2%), at worst 31% high or 66% low, and the top frequency 3%. Across 120 crystals, r²SCAN's static permittivity was typically 4% off below 20, and 21% above. Our DFT code gives the electrons' response and force constants. A repeat uses VASP. Our own scripts take slopes where runs give only forces or Berry phases, impose symmetry and sum rules, find the modes, and apply Gonze and Lee's formulas."}, "notes": ["Our DFT code calculated the response to a field and the vibrations at Γ by perturbation theory in RPBE, for the relaxed crystal."], "caution": "Some of these results are doubtful; see the notes after them.", "values": {"electronic_permittivity": 3.26, "static_permittivity": null, "refractive_index": 1.806, "birefringence": 0.061, "lowest_optical_vibration_at_Γ_in_cm⁻¹": -16, "highest_vibration_at_Γ_without_the_longitudinal_shift_in_cm⁻¹": 1156, "highest_vibration_at_Γ_with_the_longitudinal_shift_in_cm⁻¹": 1161}, "structure": {"cell": {"a": 9.018, "b": 5.757, "c": 7.352}, "sites": [["Pb", "4c", 0.2268, 0.25, 0.1816], ["S", "4c", 0.0703, 0.25, 0.6715], ["O", "4c", 0.1913, 0.25, 0.5304], ["O", "4c", 0.4191, 0.25, 0.9074], ["O", "8d", 0.0895, 0.0365, 0.791]], "relaxed_in": "RPBE", "starting_structure": "a measured one from the Crystallography Open Database"}, "notes_on_the_results": {"notes": ["Electronic permittivity ε∞, with the ions held: 3.21 along a, 3.40 along b and 3.18 along c, with a mean of 3.26. Well below the gap and above the vibrations, the mean gives a refractive index of 1.806, and the birefringence is 0.061.", "Born charges in e, as means over directions: Pb +3.15 (principal values +2.56, +3.21 and +3.67), S +3.78 (principal values +3.16, +3.75 and +4.43), O1 −1.67 (principal values −2.83, −1.25 and −0.94), O2 −1.61 (principal values −2.88, −1.08 and −0.87), O3 −1.82 (principal values −3.03, −1.30 and −1.14).", "The static permittivity is too unsure to count as a result. It rests on a polar vibration so soft, at 31 cm⁻¹, that a small error in the forces would change it by more than a fifth. As calculated, the static permittivity would be 16.5 along a, 70.7 along b and 24.4 along c, with a mean of 37.2.", "Optical vibrations at Γ, without the longitudinal shift, run from 16i to 1156 cm⁻¹, and number 69. The lowest one's kinetic energy is 83% Pb and 17% O, and the highest one's 55% O and 45% S. With the field that a long polar wave brings, the highest frequency in any direction is 1161 cm⁻¹."], "on_the_method": {"caveats": ["The static permittivity is too unsure to count as a result. It rests on a polar vibration so soft, at 31 cm⁻¹, that a small error in the forces would change it by more than a fifth."]}}, "run_times": {"this_calculation": ["Our DFT code, RPBE DFPT Γ-point phonons, permittivity and Born charges with their ground state (24 atoms, 24 k-points, 96-point k-mesh for the field's response in a reduced basis): 2.8 min on 16 vCPUs (AMD EPYC)."]}}